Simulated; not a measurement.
{"formula": "CrAu6Ga", "space_group": "Fmmm", "property": "electric field gradients and quadrupole couplings", "method": {"name": "r²SCAN", "program": "dft", "known_error": "These runs use the DFT code's usual PAW data, as the ground state did."}, "notes": ["The gradients are for atoms at rest. Vzz is the tensor's principal value of largest size. A coupling is the size of eQVzz/h, for the isotope's tabulated quadrupole moment Q (Stone, IAEA, INDC(NDS)-0833, 2021). A site's number counts its element's sites in the structure's order.", "Spin–orbit coupling is left out, which can move the gradients at and beside Au. In our tests it moved some heavy elements' by next to nothing, and Bi's in Bi₂Se₃ by over half.", "The remaining notes are on the crystal's structure and ground state.", "r²SCAN puts the magnetic metals Cr, Fe and Co too low in energy beside many of their compounds, so one that has been made can seem unstable, most of all where that element is among its competing phases.", "r²SCAN can give a metal moments that are too large, or that the real one lacks, and can choose the wrong order."], "caution": "Some of these results are doubtful; see the notes after them.", "structure": {"cell": {"a": 6.05, "b": 7.238, "c": 12.431}, "sites": [["Cr", "4a", 0, 0, 0], ["Au", "8i", 0, 0, 0.2467], ["Au", "16j", 0.25, 0.25, 0.1177], ["Ga", "4b", 0, 0, 0.5]], "relaxed_in": "r²SCAN", "starting_structure": "a calculated one from the Alexandria database"}, "values": {"sites": {"Cr": {"Vzz_1e21_V_per_m2": -1.16, "asymmetry": 0.74, "isotope": "53Cr", "quadrupole_coupling_size_MHz": 4.21, "highest_NQR_line_MHz": 2.29}, "Au1": {"Vzz_1e21_V_per_m2": -3.78, "asymmetry": 0.06, "Vzz_axis": "along a (towards a neighbouring Au)", "isotope": "197Au", "quadrupole_coupling_size_MHz": 50.0, "highest_NQR_line_MHz": 25.0}, "Au2": {"Vzz_1e21_V_per_m2": 6.35, "asymmetry": 0.11, "isotope": "197Au", "quadrupole_coupling_size_MHz": 84.0, "highest_NQR_line_MHz": 42.1}, "Ga": {"Vzz_1e21_V_per_m2": -1.82, "asymmetry": 0.98, "isotope": "69Ga", "quadrupole_coupling_size_MHz": 7.55, "highest_NQR_line_MHz": 4.34}}}, "ground_state": {"method": "r²SCAN", "program": "dft", "energy_above_hull_meV_per_atom": 49, "magnetic_order": "antiferromagnetic"}, "notes_on_the_results": {"notes": ["At Au2, a coarser mesh of k-points changes the gradient by 6%.", "By Löwdin's projections in the DFT code, Au1's d orbitals hold 9.76 electrons, and dxy + dx²−y² − (dxz + dyz)/2 − dz² is −0.01, with z along the axis of Vzz; Au2's d orbitals hold 9.70 electrons, and dxy + dx²−y² − (dxz + dyz)/2 − dz² is +0.02, with z along the axis of Vzz. These counts move charge from anions to cations, so they compare only between sites with like neighbours, and to about 0.03 electron. A positive imbalance makes Vzz more positive, but uneven p orbitals, which aren't counted, often outweigh it.", "The gradient at Au1 and Au2 is less sure than the known error says. Those of linear gold(I) were 11 to 38% too small, and those of square-planar gold(III) up to 1.9 mm/s off, most of all where the measured one is near zero.", "At Cr and Ga, a coarser mesh of k-points may change the gradient by up to a quarter, or by 0.04 × 10²¹ V/m² where it is small.", "The gradients are those of the magnetic state, whose order, uneven filling of the orbitals or slight distortion can give a site a gradient or an asymmetry that the structure's symmetry forbids. Where it makes a site's atoms differ, the largest is given. Vzz runs from +5.12 to +6.35 at Au2. An NQR line leaves out the hyperfine field of that order, which would split it.", "Where the asymmetry is near 1, Vzz's sign and axis say little.", "The remaining notes are on the crystal's structure and ground state.", "In its magnetic order, a distortion shifts atoms by up to 0.02 Å, which is averaged out in the structure that is given."]}, "run_times": {"this_property": ["r²SCAN single point with electric field gradients (32 atoms, 180 k-points, spin-polarised): 2.2 min on 16 vCPUs (AMD EPYC).", "r²SCAN single point with electric field gradients on a coarser k-mesh as a check (32 atoms, 108 k-points, spin-polarised): 3.1 min on 16 vCPUs (Intel Xeon).", "r²SCAN single point (32 atoms, 192 k-points, spin-polarised): 2.7 min on 16 vCPUs (AMD EPYC).", "Together these used 2.1 vCPU-hours."]}}